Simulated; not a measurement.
{"material": "amorphous SiO₂/largely crystalline HfO₂ with an oxide layer of 50% La and 50% Nb", "family": "dipole layers between amorphous silica and largely crystalline hafnia", "design": {"dopant": "La", "codopant": "Nb", "share": 50}, "added_cations_1e14_per_cm2": {"La": 3.63, "Nb": 3.63}, "method": "Learned potentials made this structure. NEP89 quenched the two films, and PET-MAD relaxed them, and then, with every mass set to 25 u, melted the middle of the stack at 5000 K, held it at 3200 K for 4.5 ps, cooled it to 1400 K in 9 ps and then to 100 K, and relaxed it. r²SCAN at 500 eV (PAW, Γ point, dipole correction) then relaxed it for up to 12 steps, towards 0.12 eV/Å. Atoms tagged 0 stayed where the potentials put them, and those tagged 2 moved as one body. The undoped stacks' and crystalline oxides' values were calculated beforehand in the DFT code, with the same PAW files. A threshold shift is the vacuum step of a blank, which is the same stack with a layer of HfO₂, less this stack's.", "check_against_measurements": "This method missed its check: for six elements, differences between mean shifts were 0.32 V off, where 0.25 was allowed and predicting no change gives 0.44. That supports a large change's direction, and not its size. The other quantities are unchecked. No measured shift was compared for Nb.", "limits": "There is no silicon channel, gate metal or fixed charge, and the layer was put at the interface by hand. The potentials have no explicit long-range electrostatics. PET-MAD's energies favour large dipoles more than r²SCAN's do, so it probably exaggerates differences between layers. The slab's free faces can set its gap. The melt's height is fixed by an assumed volume for each oxide, which the added thickness mostly repeats.", "note": "This is one small glass. Its step scatters from glass to glass by 0.6 to 1.2 V, depending on the layer, so only the mean of many is a prediction. A state's shares are as the DFT code divides it among the atoms, and another division would give other shares.", "zero_of_the_shifts": "The blank only adds HfO₂ to HfO₂, which should shift nothing, yet its vacuum step lies 0.26 ± 0.05 V from that of the stack with no layer, for an unknown cause. So the zero of these shifts is unsure by about that much, and those from the blank were mostly more negative than the measured ones.", "threshold_shift_of_all_cells_V": {"mean": -0.347, "standard_error": 0.067, "cells": 127, "mean_from_the_stack_with_no_layer": -0.077}, "r2SCAN": {"vacuum_step_hafnia_less_silica_eV": -3.022, "slab_gap_eV": 1.509, "highest_filled_state_shares": {"O": 0.95, "Si": 0.05, "Hf": 0.0, "La": 0.0, "Nb": 0.0}, "lowest_empty_state_shares": {"O": 0.31, "Si": 0.01, "Hf": 0.04, "La": 0.01, "Nb": 0.63}, "threshold_shift_V": 2.288, "largest_force_left_eV_per_angstrom": 0.091, "dopants": {"La": {"effective_coordination_number": 5.78, "oxygen_bond_angstrom": 2.454, "share_of_its_oxygens_on_Si": 0.43, "share_of_its_oxygens_on_Hf": 0.48}, "Nb": {"effective_coordination_number": 4.8, "oxygen_bond_angstrom": 1.937, "share_of_its_oxygens_on_Si": 0.5, "share_of_its_oxygens_on_Hf": 0.3}}, "Si_O_Si_bridges": 40, "oxygens_on_one_Si": 16, "O_O_bonds": 0}, "structure_from_the_learned_potentials": {"cell_angstrom": [10.5, 10.5, 30.0], "elements": "O O Si O O O O O O O Si O O O Si Si O O Si Si O O Si Si O O Si O Si Si O Si Si Si Si Si O Si Si O Si O Si O O O O O Si O O O O O O Si O O O O O O O Si O O Si O O O O O O Hf Hf Hf O O O Hf O O O O O Hf O O O Hf Hf Hf O O O Hf O O O O O Hf O O O O O O O Hf O O O O Hf O Hf O O Hf Hf O O O Hf O O O O O Hf O Hf Hf Hf Hf O Hf O O O Hf O Hf O O O O O La O O O La O O Nb O O O Nb O O La Nb O La Nb", "tags": "101000101101001011110110100000111000111111111010111100001000001000010111221122212111221111121222212112122121221211111212211122222221111211122221111111111111111111111111", "positions_angstrom": [[8.425, 8.684, 10.178], [10.096, 2.97, 6.225], [0.119, 0.446, 11.056], [10.276, 7.886, 8.348], [8.275, 9.634, 7.705], [0.673, 5.413, 7.467], [6.502, 7.804, 14.748], [6.567, 9.819, 5.56], [1.056, 6.22, 9.866], [10.424, 4.102, 11.031], [7.968, 6.648, 6.574], [10.211, 5.774, 15.191], [10.433, 0.871, 7.77], [6.603, 4.826, 8.566], [8.941, 8.604, 11.708], [10.237, 1.318, 6.215], [3.911, 10.073, 11.494], [9.607, 10.057, 12.004], [2.995, 0.836, 12.032], [1.291, 4.923, 10.81], [8.426, 7.992, 5.718], [3.711, 2.138, 11.472], [0.211, 10.096, 16.267], [3.906, 7.888, 8.124], [1.553, 5.652, 12.252], [9.047, 0.356, 5.591], [1.273, 0.52, 8.601], [5.052, 3.951, 6.745], [8.095, 9.594, 6.092], [8.754, 8.41, 8.657], [6.744, 5.76, 11.308], [3.826, 8.467, 11.208], [3.762, 3.078, 10.161], [2.573, 0.771, 6.061], [4.541, 2.48, 7.196], [5.128, 10.182, 6.225], [1.391, 0.756, 12.038], [8.402, 1.264, 15.478], [1.171, 7.228, 12.278], [5.087, 5.489, 13.819], [6.548, 4.526, 10.188], [2.302, 8.058, 11.494], [6.652, 7.4, 16.311], [2.558, 4.163, 10.213], [7.031, 0.698, 14.886], [2.347, 10.496, 7.496], [5.089, 3.998, 10.58], [4.578, 6.407, 7.975], [9.377, 3.214, 10.169], [9.675, 1.687, 10.592], [7.646, 8.255, 12.594], [7.814, 3.54, 10.508], [7.896, 7.128, 8.143], [5.435, 1.147, 6.907], [3.135, 2.264, 6.399], [9.962, 4.317, 7.188], [10.133, 7.5, 11.87], [4.354, 2.448, 8.802], [2.32, 7.533, 7.886], [6.473, 6.124, 6.217], [8.878, 5.3, 6.464], [1.109, 0.936, 5.38], [4.182, 8.305, 9.657], [0.96, 6.769, 8.361], [9.624, 3.639, 8.634], [4.681, 8.892, 7.111], [5.628, 5.337, 7.368], [1.925, 1.671, 9.482], [3.78, 10.468, 5.301], [4.921, 7.828, 12.247], [4.579, 9.874, 15.531], [0.613, 10.03, 9.788], [5.784, 5.731, 22.688], [7.039, 2.229, 24.269], [8.672, 4.091, 18.632], [5.91, 2.094, 20.52], [8.508, 5.733, 22.875], [5.785, 2.23, 22.687], [5.747, 0.48, 24.644], [3.255, 4.045, 19.405], [5.746, 7.486, 24.644], [2.064, 2.224, 19.115], [3.143, 0.536, 17.428], [2.264, 6.673, 16.345], [0.492, 3.982, 24.636], [9.624, 7.482, 23.162], [10.263, 8.515, 16.569], [9.819, 5.905, 18.882], [4.52, 2.124, 15.846], [3.114, 0.364, 19.408], [8.802, 0.765, 18.988], [7.042, 9.228, 24.269], [7.09, 7.736, 20.186], [3.26, 2.232, 22.884], [5.788, 9.226, 22.686], [9.622, 3.981, 23.161], [0.493, 0.481, 24.637], [4.625, 7.476, 20.991], [8.509, 9.23, 22.876], [4.903, 3.961, 20.995], [9.329, 9.225, 19.124], [4.372, 7.484, 23.174], [8.04, 6.54, 16.697], [8.189, 7.48, 24.692], [2.934, 3.982, 24.696], [2.689, 3.984, 17.434], [5.746, 3.984, 24.644], [7.582, 2.629, 19.584], [8.187, 3.982, 24.688], [1.784, 9.23, 24.269], [2.16, 5.906, 19.446], [0.492, 7.481, 24.637], [7.413, 5.485, 19.375], [9.803, 4.026, 20.985], [5.833, 5.863, 20.501], [4.596, 0.466, 21.062], [0.703, 2.307, 20.661], [0.535, 5.726, 22.68], [6.944, 0.243, 19.814], [1.786, 5.729, 24.268], [7.041, 5.732, 24.269], [8.098, 1.221, 17.128], [4.636, 9.453, 18.947], [4.633, 2.168, 19.045], [9.623, 0.482, 23.163], [3.257, 9.234, 22.884], [2.933, 0.482, 24.699], [3.258, 5.733, 22.882], [0.532, 2.229, 22.682], [8.189, 0.48, 24.691], [4.373, 0.482, 23.175], [9.713, 0.6, 20.923], [8.388, 7.414, 18.634], [0.416, 9.349, 20.517], [5.786, 9.198, 20.558], [4.374, 3.984, 23.172], [1.89, 3.949, 20.932], [1.072, 2.67, 17.309], [3.487, 0.777, 13.588], [0.534, 9.227, 22.682], [8.505, 2.231, 22.875], [1.786, 2.231, 24.268], [2.932, 7.482, 24.697], [0.535, 5.649, 20.545], [1.673, 2.09, 15.55], [10.032, 2.462, 18.975], [5.298, 6.593, 16.694], [7.683, 5.346, 14.13], [7.411, 4.068, 16.92], [5.774, 9.823, 13.544], [4.672, 5.453, 18.944], [1.303, 7.734, 13.824], [8.74, 2.769, 14.926], [5.747, 0.432, 17.162], [1.714, 0.5, 20.897], [1.646, 9.853, 15.576], [3.106, 0.787, 15.482], [10.219, 7.487, 21.036], [10.025, 3.946, 16.997], [6.974, 8.585, 17.424], [8.623, 4.592, 15.544], [0.206, 0.563, 17.583], [1.956, 9.064, 19.305], [3.446, 7.444, 18.215], [0.77, 7.23, 15.516], [9.645, 0.256, 15.23], [4.622, 4.437, 16.028], [6.358, 6.472, 13.025]]}, "structure_after_r2SCAN": {"cell_angstrom": [10.5, 10.5, 30.0], "elements": "O O Si O O O O O O O Si O O O Si Si O O Si Si O O Si Si O O Si O Si Si O Si Si Si Si Si O Si Si O Si O Si O O O O O Si O O O O O O Si O O O O O O O Si O O Si O O O O O O Hf Hf Hf O O O Hf O O O O O Hf O O O Hf Hf Hf O O O Hf O O O O O Hf O O O O O O O Hf O O O O Hf O Hf O O Hf Hf O O O Hf O O O O O Hf O Hf Hf Hf Hf O Hf O O O Hf O Hf O O O O O La O O O La O O Nb O O O Nb O O La Nb O La Nb", "tags": "101000101101001011110110100000111000111111111010111100001000001000010111221122212111221111121222212112122121221211111212211122222221111211122221111111111111111111111111", "positions_angstrom": [[8.416, 8.687, 10.178], [10.096, 2.97, 6.225], [0.104, 0.492, 11.011], [10.276, 7.886, 8.348], [8.275, 9.634, 7.705], [0.673, 5.413, 7.467], [6.357, 8.116, 14.692], [6.567, 9.819, 5.56], [1.085, 6.236, 9.873], [10.633, 4.036, 11.021], [7.968, 6.648, 6.574], [10.129, 6.331, 15.226], [10.433, 0.871, 7.77], [6.603, 4.826, 8.566], [8.995, 8.64, 11.681], [10.237, 1.318, 6.215], [3.851, 10.229, 11.409], [9.628, 10.089, 11.991], [2.911, 0.951, 11.963], [1.422, 4.971, 10.814], [8.426, 7.992, 5.718], [3.671, 2.272, 11.508], [0.049, 10.42, 16.404], [3.906, 7.888, 8.124], [1.628, 5.734, 12.27], [9.047, 0.356, 5.591], [1.273, 0.52, 8.601], [5.052, 3.951, 6.745], [8.095, 9.594, 6.092], [8.754, 8.41, 8.657], [6.761, 5.932, 11.219], [3.856, 8.621, 11.151], [3.91, 3.169, 10.181], [2.573, 0.771, 6.061], [4.541, 2.48, 7.196], [5.128, 10.182, 6.225], [1.322, 0.844, 12.041], [8.32, 1.643, 15.5], [1.223, 7.317, 12.249], [4.997, 5.811, 13.591], [6.661, 4.612, 10.186], [2.367, 8.113, 11.45], [6.496, 7.658, 16.237], [2.741, 4.297, 10.202], [6.94, 1.059, 14.913], [2.347, 10.496, 7.496], [5.282, 3.94, 10.645], [4.578, 6.407, 7.975], [9.475, 3.263, 10.183], [9.617, 1.709, 10.579], [7.729, 8.304, 12.624], [7.972, 3.747, 10.59], [7.896, 7.128, 8.143], [5.435, 1.147, 6.907], [3.135, 2.264, 6.399], [9.962, 4.317, 7.188], [10.179, 7.528, 11.828], [4.354, 2.448, 8.802], [2.32, 7.533, 7.886], [6.473, 6.124, 6.217], [8.878, 5.3, 6.464], [1.109, 0.936, 5.38], [4.223, 8.374, 9.624], [0.96, 6.769, 8.361], [9.624, 3.639, 8.634], [4.681, 8.892, 7.111], [5.628, 5.337, 7.368], [1.864, 1.658, 9.533], [3.78, 10.468, 5.301], [5.015, 8.113, 12.182], [4.447, 10.237, 15.646], [0.598, 10.025, 9.784], [5.813, 6.347, 22.678], [7.068, 2.845, 24.259], [8.701, 4.648, 18.662], [5.875, 2.701, 20.475], [8.536, 6.349, 22.864], [5.814, 2.846, 22.677], [5.776, 1.096, 24.634], [3.243, 4.658, 19.315], [5.774, 8.102, 24.633], [2.063, 2.769, 19.13], [2.996, 1.056, 17.409], [2.213, 7.065, 16.277], [0.521, 4.598, 24.626], [9.652, 8.098, 23.152], [10.022, 8.86, 16.737], [9.801, 6.488, 18.864], [4.283, 2.534, 15.617], [3.073, 0.916, 19.407], [8.749, 1.312, 19.015], [7.07, 9.844, 24.259], [7.05, 8.324, 20.105], [3.288, 2.848, 22.873], [5.816, 9.843, 22.676], [9.651, 4.598, 23.151], [0.522, 1.097, 24.626], [4.628, 8.095, 21.029], [8.538, 9.847, 22.865], [4.892, 4.552, 20.969], [9.228, 9.766, 19.18], [4.4, 8.1, 23.164], [7.925, 6.896, 16.614], [8.218, 8.096, 24.682], [2.963, 4.598, 24.686], [2.602, 4.436, 17.377], [5.775, 4.6, 24.634], [7.61, 3.198, 19.655], [8.215, 4.598, 24.678], [1.813, 9.846, 24.259], [2.122, 6.49, 19.321], [0.521, 8.097, 24.626], [7.4, 6.05, 19.348], [9.827, 4.631, 20.959], [5.84, 6.484, 20.484], [4.579, 1.073, 21.053], [0.704, 2.894, 20.643], [0.564, 6.342, 22.67], [6.876, 0.831, 19.758], [1.814, 6.345, 24.258], [7.07, 6.348, 24.259], [8.01, 1.642, 17.15], [4.601, 10.025, 18.938], [4.634, 2.735, 18.979], [9.651, 1.098, 23.153], [3.286, 9.85, 22.873], [2.962, 1.098, 24.688], [3.286, 6.349, 22.872], [0.561, 2.846, 22.671], [8.217, 1.096, 24.681], [4.402, 1.098, 23.164], [9.705, 1.192, 20.935], [8.338, 7.958, 18.486], [0.386, 9.925, 20.49], [5.772, 9.779, 20.54], [4.402, 4.6, 23.162], [1.902, 4.558, 20.859], [1.032, 3.074, 17.302], [3.34, 0.833, 13.562], [0.563, 9.843, 22.671], [8.534, 2.847, 22.865], [1.815, 2.847, 24.258], [2.96, 8.098, 24.686], [0.547, 6.259, 20.495], [1.491, 2.378, 15.513], [10.031, 2.983, 18.962], [5.136, 6.803, 16.521], [7.628, 5.658, 14.106], [7.534, 4.456, 16.998], [5.655, 10.073, 13.612], [4.622, 6.144, 18.999], [1.331, 7.958, 13.755], [8.702, 3.14, 14.972], [5.649, 0.973, 17.139], [1.694, 1.072, 20.9], [1.458, 9.997, 15.709], [2.99, 1.168, 15.436], [10.266, 8.076, 21.055], [10.093, 4.441, 16.981], [6.725, 8.861, 17.364], [8.614, 4.997, 15.565], [0.12, 0.972, 17.659], [1.947, 9.607, 19.321], [3.448, 8.028, 18.085], [0.733, 7.765, 15.501], [9.54, 0.59, 15.313], [4.0, 5.03, 15.509], [6.427, 6.717, 12.897]]}, "run_times": ["melt and quench of 2 cells with the learned potential PET-MAD, 64 runs (168 atoms): 2,417 to 5,120 s each on 4 vCPUs (AMD EPYC, Intel Xeon).", "r²SCAN relaxation, 127 runs (168 atoms): 125 to 1,059 s each on 16 vCPUs (AMD EPYC, Intel Xeon).", "HSE06 single point, 4 runs (168 atoms): 414 to 1,059 s each on 16 vCPUs (AMD EPYC, Intel Xeon)."]}